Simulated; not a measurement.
{"formula": "CaNiRuB2", "space_group": "I-4m2", "property": "relaxed structure and formation energy", "method": {"name": "r²SCAN", "program": "dft", "known_error": "On alloys and other crystals with few anions or none in our tests, it missed measured formation enthalpies by 0.05 eV per atom and volumes by 1.5% on average. Its competing phases and elements may have used one too. Put on one zero, their energies agreed within 0.13 meV per atom in nine of ten, but about one magnetic run in fifty ended in another state."}, "notes": ["A learned potential took the relaxation's first steps, and DFT finished it. No distortion of lower symmetry was looked for, except any that an order of spins or orbitals brings, so the crystal may be unstable against one.", "The hull is built from a list of measured and predicted phases of these elements, in the same method. Most of those were relaxed by a learned potential and then loosely by DFT, which in a few left the potential's cell as it was.", "In our tests the cohesive energies of 22 transition metals missed by 0.4 eV per atom on average, and a compound carries its elements' errors in proportion.", "The states at the Fermi level are averaged over about 0.1 eV.", "Our list of phases has no other structure of this formula, so none was compared."], "values": {"formation_energy_eV_per_atom": -0.459, "energy_above_hull_meV_per_atom": 0, "cohesive_energy_eV_per_atom": 5.54, "band_gap_eV": 0.0, "states_at_fermi_level_per_eV_per_atom": 0.14, "unenhanced_sommerfeld_coefficient_mJ_per_K2_per_mol_of_atoms": 0.32, "density_g_per_cm3": 5.36, "volume_Å3_per_atom": 13.71, "magnetic_order": "none", "dimensions_of_bonding": 3, "is_polar": false, "nearest_neighbours_Å": {"Ni–B": 2.04, "Ru–B": 2.04, "Ca–B": 3.09}, "neighbours": {"Ca": "10 B (8 at 3.09 and 2 at 3.36 Å), 4 Ni at 3.11 Å, 4 Ru at 3.11 Å and 4 Ca at 3.71 Å", "Ni": "4 B at 2.04 Å, 4 Ru at 2.62 Å and 4 Ca at 3.11 Å", "Ru": "4 B at 2.04 Å, 4 Ni at 2.62 Å and 4 Ca at 3.11 Å", "B": "2 Ni at 2.04 Å, 2 Ru at 2.04 Å and 4 Ca at 3.09 Å"}, "shortest_distances_of_other_pairs_Å": {"Ni–Ni": 3.71, "Ru–Ru": 3.71}, "lowest_mixture_of_other_formulas": [{"formula": "Ca2Ru3B5", "space_group": "C2", "share_of_atoms": 0.513, "formation_energy_eV_per_atom": -0.466, "structure_is_by_analogy": true}, {"formula": "Ca3Ni7B2", "space_group": "R-3m", "share_of_atoms": 0.246, "formation_energy_eV_per_atom": -0.316, "structure_is_from": "the Materials Project"}, {"formula": "CaNiRu3B4", "space_group": "P2", "share_of_atoms": 0.139, "formation_energy_eV_per_atom": -0.444, "structure_is_from": "our own calculations"}, {"formula": "CaNi2B2", "space_group": "C2/c", "share_of_atoms": 0.103, "formation_energy_eV_per_atom": -0.413, "structure_is_from": "our own calculations"}], "energy_above_that_mixture_meV_per_atom": -38}, "structure": {"cell": {"a": 3.706, "c": 9.982}, "sites": [["Ca", "2a", 0, 0, 0], ["Ni", "2c", 0, 0.5, 0.25], ["Ru", "2d", 0, 0.5, 0.75], ["B", "4e", 0, 0, 0.3361]], "relaxed_in": "r²SCAN", "before_relaxation": {"source": "a calculated one from the Alexandria database", "space_group": "I-4m2", "cell": {"a": 3.733, "c": 9.987}, "sites": [["Ca", "2a", 0, 0, 0], ["Ni", "2c", 0, 0.5, 0.25], ["Ru", "2d", 0, 0.5, 0.75], ["B", "4e", 0, 0, 0.3374]]}}, "notes_on_the_results": {"notes": ["The formation energy is relative to fcc Ca, ferromagnetic fcc Ni, hcp Ru and α-rhombohedral B.", "The relaxed crystal is itself among the listed phases, one from Alexandria.", "No lower state came from starting with parallel spins.", "It has no gap, as the valence and conduction bands overlap, by at least 0.53 eV."]}, "run_times": {"relaxation_and_ground_state": ["The learned potential PET-OMat, first guess at the structure, which DFT may not use (5 atoms): 10 s on 4 vCPUs (AMD EPYC).", "r²SCAN single point, 5 runs (5 atoms): from 4 s (512 k-points, light settings) to 10 s (147 k-points, spin-polarised) on 4 vCPUs, summing to 33 s.", "r²SCAN relaxation (5 atoms, 576 k-points, 6 steps): 18 s on 4 vCPUs (Intel Xeon Platinum 8488C).", "r²SCAN single point with band energies, 3 runs (5 atoms, 800 k-points): from 5 s (bands at 7 k-points) to 22 s (bands at 862 k-points) on 4 vCPUs, summing to 42 s.", "Together these used 6.9 vCPU-minutes."]}}